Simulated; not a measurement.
{"formula": "TlCr5Se8", "space_group": "C2/m", "property": "the paramagnet's gap, local moments and mass enhancement, from its d electrons' repulsion", "method": {"name": "DFT+DMFT, starting from the crystal as relaxed in r²SCAN", "program": "w2dynamics 1.1.5; Quantum ESPRESSO 7.5; TRIQS 4.0.2", "settings": {"double_counting": "following", "bands": "pbesol", "kelvin": 600, "anion_u": true}, "run_in": "PBEsol+DMFT at 600 K", "by_quantity": ["band gap: PBEsol+DMFT at 600 K, paramagnetic"], "in_general": "Dynamical mean-field theory solves open d shells' density–density repulsion by quantum Monte Carlo, without magnetic order, spin–orbit coupling or correlations between atoms. It starts from DFT, with a fixed U lowering anions' p levels. U is from linear response (±0.5 eV), and J 70% of the atom's. Gaps are mostly within 1 eV of measurement (Fe₂O₃'s is nearly doubled), γ within about threefold. Some Mott insulators stay metallic. This calculation starts from PBEsol's bands. In our tests its gaps on r²SCAN's and PBEsol's bands differed by up to about 0.8 eV, either way. On r²SCAN's its γ was lower in 9 of 10 metals, typically by 15%, and so further below measurement in 8. On r²SCAN's bands over a third of the high-spin oxides of Mn, Fe and Co didn't settle, and so got no values. On PBEsol's, the fluoride MnF₂'s gap is 2 to 4 eV too narrow. Quantum ESPRESSO gives the bands and U. TRIQS gives the orbitals and lattice sums, and w2dynamics the Monte Carlo, which TRIQS repeats. Our own scripts run the loop, fit the self-energy, and derive gaps, masses and γ.", "caveats": ["A broad band may give none, though it holds many states. The gap is found from a self-energy that is continued from imaginary frequencies, so gaps that differ by under about 0.4 eV may differ only by noise.", "Hund's coupling, the double counting and the use of a U on anions were chosen here to suit measured gaps, masses and heat capacities, perhaps including this crystal's."]}, "values": {"paramagnet's_state_by_DMFT_(insulator_semimetal_bad_metal_damped_metal_or_Fermi_liquid)": "insulator", "paramagnet's_gap_by_DMFT_in_eV": 0.7, "magnetic_ions'_share_of_the_states_at_the_poorer_edge_of_the_gap_by_DMFT_taken_as_0_if_there_is_no_gap_or_a_wide_band_sets_it_in_%": 47, "mass_enhancement_by_DMFT": null, "electronic_heat_capacity_coefficient_γ_by_DMFT_per_formula_unit_in_mJ/(mol_K²)": null, "paramagnet's_largest_lasting_local_moment_along_one_axis_by_DMFT_in_μB": 3.2, "largest_instantaneous_local_moment_along_one_axis_by_DMFT_in_μB": 3.43}, "structure": {"cell": {"a": 18.949, "b": 3.665, "c": 9.089, "beta": 105.32}, "sites": [["Tl", "2a", 0, 0, 0], ["Cr", "2d", 0, 0.5, 0.5], ["Cr", "4i", 0.1578, 0, 0.4743], ["Cr", "4i", 0.2044, 0, 0.8343], ["Se", "4i", 0.0761, 0, 0.6515], ["Se", "4i", 0.2619, 0, 0.3441], ["Se", "4i", 0.3299, 0, 0.0109], ["Se", "4i", 0.4164, 0, 0.6775]], "relaxed_in": "r²SCAN", "starting_structure": "a measured one from the Crystallography Open Database"}, "notes_on_the_results": {"notes": ["DFT+DMFT of the paramagnet at 600 K, by w2dynamics and TRIQS on Quantum ESPRESSO's PBEsol bands without spin. The p levels are lowered by a fixed U, from linear response in other compounds: 3 eV on Se. The d shells have U from linear response and J at 70% of the free atom's: 4.7 and 0.70 eV for Cr1; 4.8 and 0.70 eV for Cr2; 4.7 and 0.70 eV for Cr3.", "The paramagnet is an insulator, with a gap of 0.7 eV, where the bands have none. In their nearest 0.5 eV, the main bodies of states are 12% Cr1 d, 19% Cr2 d and 17% Cr3 d on the filled side and 7% Cr1 d, 25% Cr2 d and 30% Cr3 d on the empty one.", "Cr1's d shell holds 4.68 electrons with its share of the bonds (4.92 in the bands), and that number fluctuates by ±0.80. Electrons in each orbital, lowest level first (x lies along a, and z at right angles to a and b): t₂g 1.04; t₂g 1.05; t₂g (dz²) 1.05; eg 0.80; eg 0.73.", "Cr1's moment is 3.40 μB at any instant, as a root mean square along one axis, and 3.18 μB of that lasts rather than being screened. Its d states peak at about −1.1 and +1.6 eV from the middle of the gap.", "Cr2's d shell holds 4.62 electrons with its share of the bonds (4.89 in the bands), and that number fluctuates by ±0.79. Electrons in each orbital, lowest level first (x lies along a, and z at right angles to a and b): t₂g 1.05; t₂g 1.04; t₂g (dz²) 1.05; eg 0.73; eg 0.75.", "Cr2's moment is 3.43 μB at any instant, as a root mean square along one axis, and 3.22 μB of that lasts rather than being screened. Its d states peak at about −1.1 and +1.6 eV from the middle of the gap.", "Cr3's d shell holds 4.63 electrons with its share of the bonds (4.93 in the bands), and that number fluctuates by ±0.79. Electrons in each orbital, lowest level first (x lies along a, and z at right angles to a and b): t₂g 1.04; t₂g 1.04; t₂g (dz²) 1.06; eg 0.75; eg 0.75.", "Cr3's moment is 3.42 μB at any instant, as a root mean square along one axis, and 3.20 μB of that lasts rather than being screened. Its d states peak at about −1.1 and +1.6 eV from the middle of the gap. Peaks that lie over 1 eV away are rough, and may merge. A broad band may give none, though it holds many states. The gap is found from a self-energy that is continued from imaginary frequencies, so gaps that differ by under about 0.4 eV may differ only by noise."]}, "run_times": {"this_calculation": ["Quantum ESPRESSO, DFPT@PBEsol linear-response Hubbard U with its ground state (14 atoms, 3 perturbed atoms, coarse k- and q-meshes): 2.6 h on 16 vCPUs (Intel Xeon)."]}}